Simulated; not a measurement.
{"formula": "TaCrMn", "space_group": "Imma", "property": "magnetocrystalline anisotropy and orbital moments", "method": {"name": "r²SCAN with spin–orbit coupling, in the projected form, by second variation, summed by tetrahedra, without the spins' canting", "program": "dft", "known_error": "On 20 ferromagnetic metals in our tests, given their measured structures and orders, it had the measured easy direction for 16 and the anisotropy constant within a factor of two for 10, but another order can reverse its sign. r²SCAN has no unique form for spins that can tilt. On 60 random magnets with small cells, in the DFT code but with smearing, older PAW data and coarser k-meshes, the spin–orbit part in its multicollinear form, which we trust less, differed from the projected form's by a median of 21%, and had the other sign for 6."}, "notes": ["In the calculated order, spins are opposed in all of the Cr–Mn pairs at 2.44 Å and in none of the Mn–Mn pairs at 2.49 Å. The real crystal's pattern can be another.", "With so heavy an element, second variation can be a third off a self-consistent result.", "The anisotropy is for 0 K, and includes the dipolar energy. We haven't tested the orbital moments against measurements.", "The remaining notes are on the crystal's structure and ground state.", "r²SCAN puts the magnetic metals Cr, Fe and Co too low in energy beside many of their compounds, so one that has been made can seem unstable, most of all where that element is among its competing phases.", "r²SCAN can give a metal moments that are too large, or that the real one lacks, and can choose the wrong order."], "caution": "The crystal's structure or ground state is in some doubt; see the notes after the results.", "values": {"anisotropy_constant_MJ_per_m3": 5.08, "anisotropy_energy_meV_per_magnetic_atom": 0.87, "easy_axis": "[1 0 0.11]", "hard_axis": "b", "direction_is_clear_of_the_k_point_error": true, "orbital_moments_μB": {"spins along [1 0 0.11]": {"Ta": 0.003, "Cr": -0.033, "Mn": -0.01}, "spins along [−0.22 0 1]": {"Ta": 0.004, "Cr": -0.02, "Mn": 0.003}}}, "structure": {"cell": {"a": 4.811, "b": 4.978, "c": 6.856}, "sites": [["Ta", "4e", 0, 0.25, 0.6246], ["Cr", "4c", 0.25, 0.25, 0.25], ["Mn", "4a", 0, 0, 0]], "relaxed_in": "r²SCAN", "starting_structure": "a calculated one from the Alexandria database"}, "ground_state": {"method": "r²SCAN", "program": "dft", "energy_above_hull_meV_per_atom": 90, "magnetic_order": "antiferromagnetic"}, "notes_on_the_results": {"notes": ["Spin–orbit coupling is added to the collinear state by second variation. In r²SCAN the spin moments within atomic spheres are Ta ±0.04; Cr ±1.00 and 0.00; Mn ±2.17 μB. The magnetic atoms are taken to be those of Cr and Mn.", "The easiest direction is [1 0 0.11]. Spins along [−0.22 0 1] cost 0.87 meV per magnetic atom more, and along b, the hardest, 1.22. The barrier between the first two is K = 5.08 MJ/m³, to within about 0.11 from the k-points and how they are summed. The order has less symmetry than the crystal, and this is for the domain whose spins are reversed by the shortest step along [111] and kept by that along [1 1 −1].", "In meV per magnetic atom, the energy along [−0.22 0 1] less that along [1 0 0.11] is made of +0.83 from spin–orbit coupling in second variation with smearing, +0.03 from removing the smearing and +0.01 from the dipolar fields between the atoms (without a sample's shape). Half the change in each element's spin–orbit energy is Ta +0.64, Cr −0.01, Mn +0.20. That splits what two elements cause together equally between them, and would add up to the first part if second order were exact.", "Orbital moments are means over a site's atoms, projected on orthogonalised (Löwdin) atomic orbitals, in second variation, and positive where parallel to the atom's spin.", "The dipolar part is summed over the spin density of the run without spin–orbit coupling. It leaves out each atom's field on itself, taking an atom to be all the points that lie nearest to it.", "In its projected form, r²SCAN sees the spin density only along the direction that is being tested, so a tilt of the spins away from that direction has no exchange field. Symmetry lets the spins cant when they lie along some of these directions. The projected form leaves out the energy of that canting, which can exceed the whole anisotropy, and reverse its sign.", "The finest k-mesh has 2,048 points. The directions' energies are summed on it by tetrahedra, which have no smearing but converge more slowly with the k-mesh. The density, the spin and orbital moments and the elements' shares have a Gaussian smearing of 0.1 eV. The PAW data and the cutoff, of 528 eV, are the defaults of the DFT code.", "The remaining notes are on the crystal's structure and ground state.", "In its magnetic order, a distortion strains the crystal by up to 0.2%, which is averaged out in the structure that is given."]}, "run_times": {"this_property": ["r²SCAN single point (12 atoms, 256 k-points, spin-polarised): 61 s on 8 vCPUs (Intel Xeon).", "NumPy and SciPy, dipolar sum over the spin density: 6 s on 8 vCPUs (Intel Xeon).", "r²SCAN single point with force-theorem magnetic anisotropy, continued from the converged state (12 atoms, 256 k-points, 2,048-point k-mesh for the non-self-consistent bands, spin-polarised): 9.9 min on 8 vCPUs (Intel Xeon).", "Together these used 88 vCPU-minutes."]}}